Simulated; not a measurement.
{"formula": "Bi3Ga5O12", "space_group": "Ia-3d", "property": "doping limits", "method": {"name": "r²SCAN supercells of the charged native defects, at one k-point, corrected for their size, and set against HSE06's band edges", "program": "VASP 6.6.1, with our DFT code for the band edges and the permittivity, and pydefect 0.10.1 for the correction", "known_error": "Where two crystals' limits differed by 0.75 eV or more, the one with the lower value had reached the higher measured carrier density in 26 of 26 p-type pairs, mostly against three oxides, and 36 of 47 n-type ones, and in wide gaps the limits can be too hopeful by 0.7 eV or more."}, "notes": ["The limits are from vacancies of Bi, Ga and O; interstitial Bi, Ga and O; the antisites O on Ga, O on Bi, Ga on O, Bi on O, Bi on Ga and Ga on Bi. Net charges are in brackets, with any spin. With its electrons paired, each is taken at its usual charges, or, if it has none, at growing charges of both signs, up to one that is too great for it, and beyond 4 only as far as its ions' full charges lead. Unpaired electrons are tried where one of those states has a level for them. A listed state needn't be the defect's stable one anywhere in the gap, and at a high charge may include carriers that the host traps beside it. The supercell has 80 atoms, and its images lie 10.9 Å apart. There, at one mean-value k-point, away from Γ, VASP relaxed 98 defect structures with PBEsol, and then, with r²SCAN, each defect's best at each charge that it held. A relaxation stops, often at its first step in the second functional, once it is predicted to gain under 4 meV more in the first or 8 meV in the second, and that gain is counted. One that runs out of steps may have up to 50 meV left. The size correction (after Kumagai and Oba) uses a static permittivity of 54.", "A limit is the Fermi level at which the first of these native defects costs nothing, and says nothing of whether a dopant dissolves or is shallow.", "The remaining notes are on the crystal's structure and ground state.", "With spin–orbit coupling a gap in r²SCAN is usually too narrow, so it needn't be nearer the real one than the gap without."], "caution": "Some of these results are doubtful; see the notes after them.", "values": {"host_band_gap_eV": 4.41, "p_type_limit_above_valence_band_eV": 0.83, "n_type_limit_below_conduction_band_eV": 1.8, "growth_for_these_limits": "the best for each doping"}, "structure": {"cell": {"a": 12.534}, "sites": [["Bi", "24c", 0.125, 0, 0.25], ["Ga", "16a", 0, 0, 0], ["Ga", "24d", 0.375, 0, 0.25], ["O", "96h", 0.0311, 0.0514, 0.6478]], "relaxed_in": "r²SCAN", "starting_structure": "a calculated one from the Alexandria database"}, "ground_state": {"method": "r²SCAN", "program": "our DFT code", "energy_above_hull_meV_per_atom": 25, "magnetic_order": "none"}, "notes_on_the_results": {"notes": ["Aligned by the mean electrostatic potential, HSE06's valence-band top lies 0.55 eV below r²SCAN's, and its conduction-band bottom 0.21 eV above r²SCAN's, whose gap is 3.65 eV with the supercell's settings. These values leave out spin–orbit coupling, which narrows the ground state's gap by 0.59 eV. The chemical potentials are bounded by the crystal's competing phases, calculated in our DFT code with r²SCAN at 0 K, and by O₂ at 1000 K and 1 bar, with free energies from CODATA and the NIST-JANAF tables. Any lower form of its own formula is ignored. These energies put the crystal 25 meV per atom above its competing phases of other formulas, which is within the functional's error, so it is taken as level with them, which narrows the chemical potentials' range or fixes them.", "p-type limit: 0.83 eV, counted from the valence-band top into the gap. With the Fermi level there, Bi on Ga (2+) costs nothing. This is with chemical potentials, counted from the elements at 0 K, of −1.56 eV for Bi, −3.65 eV for Ga and −1.10 eV for O, in equilibrium with O₂ gas at 1000 K and 1 bar, solid Bi₂O₃ from the Materials Project and solid Bi₂Ga₄O₉ from the Materials Project.", "In that growth, with the Fermi level at the valence-band top, the formation energies, in the order in which the donors would pin it, are −1.66 eV for Bi on Ga (2+), −0.95 eV for the O vacancy (2+), −2.23 eV for Bi on O (5+), −0.93 eV for interstitial Ga (3+), −0.07 eV for Bi on Ga (+, spin 1/2), −0.17 eV for Bi on O (4+, spin 1/2), 0.64 eV for interstitial Bi (5+), 1.04 eV for interstitial Bi (3+), 1.36 eV for Ga on O (3+), 1.95 eV for Bi on O (3+), 2.27 eV for interstitial Ga (2+, spin 1/2), 3.80 eV for interstitial Bi (2+, spin 1/2), 1.99 eV for the O vacancy (+, spin 1/2), 4.31 eV for Ga on O (2+, spin 1/2), 4.92 eV for Bi on O (2+, spin 1/2), 7.91 eV for O on Ga (3+), 7.23 eV for O on Ga (2+, spin 1/2), 4.88 eV for interstitial Ga (+), 4.96 eV for O on Ga (+), 7.08 eV for Ga on O (+), 7.30 eV for Bi on O (+) and 7.44 eV for O on Bi (+). Where a defect costs more at a greater charge, by these energies it never takes that charge with the Fermi level in the gap. Bi on Ga (2+) has 6 O at 2.10 Å, where Ga had 6 O at 2.00 Å.", "n-type limit: 1.80 eV, counted from the conduction-band bottom into the gap. With the Fermi level there, the Ga vacancy (3−) costs nothing. This is with chemical potentials, counted from the elements at 0 K, of 0.00 eV for Bi, −2.09 eV for Ga and −2.14 eV for O, in equilibrium with elemental Bi, solid Bi₂O₃ from the Materials Project and solid Bi₂Ga₄O₉ from the Materials Project.", "In that growth, with the Fermi level at the conduction-band bottom, the formation energies, in the order in which the acceptors would pin it, are −5.40 eV for the Ga vacancy (3−), −4.87 eV for the Bi vacancy (3−), −6.34 eV for O on Bi (5−), −5.68 eV for O on Ga (5−), −1.81 eV for interstitial O (2−), −3.16 eV for O on Bi (4−, spin 1/2), −1.18 eV for the Ga vacancy (2−, spin 1/2), −1.56 eV for O on Ga (3−), −0.65 eV for the Bi vacancy (2−, spin 1/2), −0.59 eV for Ga on Bi (2−), −0.58 eV for O on Bi (3−), 1.16 eV for O on Ga (2−, spin 1/2), 3.12 eV for Ga on O (4−, spin 1/2), 2.07 eV for O on Bi (2−, spin 1/2), 1.08 eV for Ga on Bi (−, spin 1/2), 3.35 eV for Bi on O (3−), 3.59 eV for Ga on O (3−), 1.63 eV for interstitial O (−, spin 1/2), 4.71 eV for Bi on O (2−, spin 1/2), 4.91 eV for Ga on O (2−, spin 1/2), 4.73 eV for O on Ga (−), 5.05 eV for Bi on O (−), 5.72 eV for O on Bi (−) and 5.86 eV for Ga on O (−). Around the Ga vacancy (3−), its 4 nearest O (at first 1.86 Å away) move about 0.2 Å outwards.", "HSE06 often falls short in a gap this wide. DD-RSH-CAM, a hybrid whose exact exchange follows the crystal's screening in r²SCAN, puts the band edges 5.2 eV apart, by our DFT code and without spin–orbit coupling. In oxides that is often 0.5 eV or more too wide. With its edges in place of HSE06's, the same defects would give a p-type limit of 1.36 eV and an n-type limit of 2.02 eV. In our tests on four oxides and nitrides, published n-type limits lay within about 0.2 eV of DD-RSH-CAM's, and three p-type ones between the two hybrids'.", "Interstitial Bi (4+), O on Bi (3+), O on Bi (2+), Ga on O (5+) and Ga on O (4+) are left out, since each doesn't hold that charge here, and takes electrons from the valence band or from distant atoms. Whether a defect holds a charge was tested only in PBEsol or r²SCAN, so a state that is left out might be held with the Fermi level between r²SCAN's band edge and HSE06's. A hole or an electron in a wide orbital that is made of a band's own states is taken to move with that band's edge from r²SCAN to HSE06. The formation energies above include that change, which is 1.10 eV for interstitial Bi (5+), 2.19 eV for O on Ga (3+), 1.10 eV for O on Ga (2+, spin 1/2), 1.10 eV for O on Bi (+), 0.55 eV for the Ga vacancy (2−, spin 1/2) and 0.55 eV for the Bi vacancy (2−, spin 1/2).", "The remaining notes are on the crystal's structure and ground state.", "The ground state's band edges weren't searched for again with spin–orbit coupling, so its gap with that may be too wide.", "Without spin–orbit coupling, a wide gap in r²SCAN of an oxide of Bi is typically within about 10% of the measured edge of absorption."]}, "run_times": {"this_property": ["Our DFT code, r²SCAN single point (80 atoms, 3×3×3 k-mesh): 11 s on 16 vCPUs (AMD EPYC).", "Our DFT code, HSE06 single point with band energies (80 atoms, 2×2×2 k-mesh, bands at 2 k-points): 6.7 min on 32 vCPUs (Intel Xeon).", "Our DFT code, r²SCAN single point with band energies (80 atoms, 3×3×3 k-mesh, bands at 4 k-points): 14 s on 16 vCPUs (AMD EPYC).", "Our DFT code, r²SCAN DFPT Γ-point phonons, permittivity and Born charges with their ground state (80 atoms, 3×3×3 k-mesh, further k-points of its own for the field's response): 8.0 min on 16 vCPUs (AMD EPYC).", "pydefect, finite-size charge corrections, 145 runs: 2 to 4 s each on 4 vCPUs, summing to 5.7 min.", "Our DFT code, r²SCAN DFPT permittivity and Born charges with their ground state (80 atoms, 3×3×3 k-mesh, further k-points of its own for the field's response): 48 s on 16 vCPUs (AMD EPYC).", "Our DFT code, RPA@r²SCAN dielectric matrix at one q-point with its ground state (80 atoms, 1 k-point, 4,107 empty bands, 100 eV screening cutoff): 4.4 min on 16 vCPUs (AMD EPYC).", "Our DFT code, DD-RSH-CAM single point (80 atoms, 2×2×2 k-mesh): 4.7 min on 32 vCPUs (Intel Xeon).", "Our DFT code, DD-RSH-CAM's screened stand-in single point with band energies (80 atoms, 2×2×2 k-mesh, bands at 2 k-points): 10 min on 32 vCPUs (Intel Xeon).", "Its runs, timed or not, include those on the perfect crystal, and any on an element, but not those behind its hull of competing phases."]}}